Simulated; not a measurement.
{"series": "A free film of a compound in the phase polar orthorhombic (Pca2₁) with (100) faces, 6 layers of cations thick, at its crystal's own lattice, with 4 × (H2O taken up) on each face of the cell", "what_changes": "the compound", "about": "These values are gathered from the members' own records, and the series may have further members that aren't given here. A pair of members is compared in the methods that have both. The methods disagree on it if two put it in opposite orders, each by more than any stated margin, and it's otherwise too close to tell if one is within that margin. Signs are counted likewise. A percentage is null where the mean size is within the margin. Agreement between methods doesn't show that they're right.", "quantities": [{"quantity": "the mean surface energy of its two faces, against free H2O at 0 K, in J/m²", "methods_and_checks": ["Single points, in VASP unless another code is named, on r²SCAN+rVV10 structures that the learned potential PET-MAD searched, at 0 K with static nuclei. One-shot HSE06 is HSE06's energy and levels on r²SCAN+rVV10's orbitals, without self-consistency. r²SCAN+rVV10's adsorption energies of water, with no vibrations, against 10 heats measured on oxides' powders: 39% off on average (our mark is 25%), and 10 are too large in size; the changes between them are 59% off (mark 50%), and 26 of 33 go the right way. This missed our marks. r²SCAN+rVV10's adsorption energies of water and ammonia, with no vibrations, against 6 from thermal desorption off single faces of TiO2 and MgO: 24% off on average (our mark is 25%), and 5 are too large in size; the changes between them are 40% off (mark 50%), and 6 of 6 go the right way. This met our marks. r²SCAN+rVV10's surface energies with water, against 7 measured on powders: 62% off on average (our mark is 25%), and 0 are too large in size; the changes between them are 92% off (mark 50%), and 13 of 17 go the right way. This missed our marks. A search with twice the effort, from another seed, found a lower form, by over 0.02 J/m², in 3 of 34 films with an ending or moved ions that keep their phase. The largest gain was 0.09 J/m², or 8% of their mean surface energy. The records give the forms so found, but a film with no such start may have missed as much."], "members": [{"member": "HfO2", "note": "The bare film that its change counts from is only metastable, 0.06 J/m² over one that has left the phase, in r²SCAN+rVV10. Some of its molecules are on no cation, and its levels depend on how those are turned, so they aren't compared.", "r²SCAN+rVV10": -1.105, "r²SCAN": -1.003, "PBEsol": -1.091, "LDA": -1.805, "one-shot HSE06": -0.719, "HSE06": -0.733}, {"member": "ZrO2", "note": "The bare film that its change counts from is only metastable, 0.03 J/m² over one that has left the phase, in r²SCAN+rVV10. Some of its molecules are on no cation, and its levels depend on how those are turned, so they aren't compared.", "r²SCAN+rVV10": -1.057, "r²SCAN": -0.951, "PBEsol": -1.068, "LDA": -1.777, "one-shot HSE06": -0.67, "HSE06": -0.683}, {"member": "Hf0.5Zr0.5O2", "note": "The bare film that its change counts from is only metastable, 0.04 J/m² over one that has left the phase, in r²SCAN+rVV10. Some of its molecules are on no cation, and its levels depend on how those are turned, so they aren't compared.", "r²SCAN+rVV10": -1.081, "r²SCAN": -0.977, "PBEsol": -1.063, "LDA": -1.764, "one-shot HSE06": -0.701, "HSE06": -0.714}], "agreement": {"margin": 0.02, "all methods": {"on_each_member's_sign": {"agree": 3, "disagree": 0}, "on_each_pair's_order": {"agree": 1, "disagree": 0, "too_close_to_tell": 2}}, "r²SCAN against r²SCAN+rVV10": {"on_each_member's_sign": {"agree": 3, "disagree": 0}, "on_each_pair's_order": {"agree": 3, "disagree": 0}, "mean_difference": 0.104, "mean_absolute_difference_as_percent_of_the_mean_size": 9.6, "mean_absolute_difference_in_changes_between_members_as_percent_of_their_mean_size": 8.3}, "PBEsol against r²SCAN+rVV10": {"on_each_member's_sign": {"agree": 3, "disagree": 0}, "on_each_pair's_order": {"agree": 2, "disagree": 0, "too_close_to_tell": 1}, "mean_difference": 0.007, "mean_absolute_difference_as_percent_of_the_mean_size": 1.3, "mean_absolute_difference_in_changes_between_members_as_percent_of_their_mean_size": 60.4}, "LDA against r²SCAN+rVV10": {"on_each_member's_sign": {"agree": 3, "disagree": 0}, "on_each_pair's_order": {"agree": 2, "disagree": 0, "too_close_to_tell": 1}, "mean_difference": -0.701, "mean_absolute_difference_as_percent_of_the_mean_size": 64.8, "mean_absolute_difference_in_changes_between_members_as_percent_of_their_mean_size": 77.1}, "one-shot HSE06 against r²SCAN+rVV10": {"on_each_member's_sign": {"agree": 3, "disagree": 0}, "on_each_pair's_order": {"agree": 2, "disagree": 0, "too_close_to_tell": 1}, "mean_difference": 0.384, "mean_absolute_difference_as_percent_of_the_mean_size": 35.6, "mean_absolute_difference_in_changes_between_members_as_percent_of_their_mean_size": 14.6}, "HSE06 against r²SCAN+rVV10": {"on_each_member's_sign": {"agree": 3, "disagree": 0}, "on_each_pair's_order": {"agree": 2, "disagree": 0, "too_close_to_tell": 1}, "mean_difference": 0.371, "mean_absolute_difference_as_percent_of_the_mean_size": 34.3, "mean_absolute_difference_in_changes_between_members_as_percent_of_their_mean_size": 14.6}}}, {"quantity": "the film's energy over the compound's usual crystal, against free H2O at 0 K, in meV per cation", "methods_and_checks": ["Single points, in VASP unless another code is named, on r²SCAN+rVV10 structures that the learned potential PET-MAD searched, at 0 K with static nuclei. One-shot HSE06 is HSE06's energy and levels on r²SCAN+rVV10's orbitals, without self-consistency. r²SCAN+rVV10's adsorption energies of water, with no vibrations, against 10 heats measured on oxides' powders: 39% off on average (our mark is 25%), and 10 are too large in size; the changes between them are 59% off (mark 50%), and 26 of 33 go the right way. This missed our marks. r²SCAN+rVV10's adsorption energies of water and ammonia, with no vibrations, against 6 from thermal desorption off single faces of TiO2 and MgO: 24% off on average (our mark is 25%), and 5 are too large in size; the changes between them are 40% off (mark 50%), and 6 of 6 go the right way. This met our marks. r²SCAN+rVV10's surface energies with water, against 7 measured on powders: 62% off on average (our mark is 25%), and 0 are too large in size; the changes between them are 92% off (mark 50%), and 13 of 17 go the right way. This missed our marks. A search with twice the effort, from another seed, found a lower form, by over 0.02 J/m², in 3 of 34 films with an ending or moved ions that keep their phase. The largest gain was 0.09 J/m², or 8% of their mean surface energy. The records give the forms so found, but a film with no such start may have missed as much."], "members": [{"member": "HfO2", "note": "The bare film that its change counts from is only metastable, 0.06 J/m² over one that has left the phase, in r²SCAN+rVV10. Some of its molecules are on no cation, and its levels depend on how those are turned, so they aren't compared.", "r²SCAN+rVV10": -245.7, "r²SCAN": -202.0, "PBEsol": -226.7, "LDA": -425.8, "one-shot HSE06": -117.2, "HSE06": -120.2}, {"member": "ZrO2", "note": "The bare film that its change counts from is only metastable, 0.03 J/m² over one that has left the phase, in r²SCAN+rVV10. Some of its molecules are on no cation, and its levels depend on how those are turned, so they aren't compared.", "r²SCAN+rVV10": -248.2, "r²SCAN": -204.7, "PBEsol": -233.8, "LDA": -435.7, "one-shot HSE06": -116.9, "HSE06": -120.3}, {"member": "Hf0.5Zr0.5O2", "note": "The bare film that its change counts from is only metastable, 0.04 J/m² over one that has left the phase, in r²SCAN+rVV10. Some of its molecules are on no cation, and its levels depend on how those are turned, so they aren't compared.", "r²SCAN+rVV10": -248.0, "r²SCAN": -204.6, "PBEsol": -226.7, "LDA": -424.6, "one-shot HSE06": -119.8, "HSE06": -123.0}], "agreement": {"margin": 3.0, "all methods": {"on_each_member's_sign": {"agree": 3, "disagree": 0}, "on_each_pair's_order": {"agree": 0, "disagree": 0, "too_close_to_tell": 3}}, "r²SCAN against r²SCAN+rVV10": {"on_each_member's_sign": {"agree": 3, "disagree": 0}, "on_each_pair's_order": {"agree": 0, "disagree": 0, "too_close_to_tell": 3}, "mean_difference": 43.5, "mean_absolute_difference_as_percent_of_the_mean_size": 17.6, "mean_absolute_difference_in_changes_between_members_as_percent_of_their_mean_size": null}, "PBEsol against r²SCAN+rVV10": {"on_each_member's_sign": {"agree": 3, "disagree": 0}, "on_each_pair's_order": {"agree": 0, "disagree": 0, "too_close_to_tell": 3}, "mean_difference": 18.2, "mean_absolute_difference_as_percent_of_the_mean_size": 7.4, "mean_absolute_difference_in_changes_between_members_as_percent_of_their_mean_size": null}, "LDA against r²SCAN+rVV10": {"on_each_member's_sign": {"agree": 3, "disagree": 0}, "on_each_pair's_order": {"agree": 0, "disagree": 0, "too_close_to_tell": 3}, "mean_difference": -181.0, "mean_absolute_difference_as_percent_of_the_mean_size": 73.4, "mean_absolute_difference_in_changes_between_members_as_percent_of_their_mean_size": null}, "one-shot HSE06 against r²SCAN+rVV10": {"on_each_member's_sign": {"agree": 3, "disagree": 0}, "on_each_pair's_order": {"agree": 0, "disagree": 0, "too_close_to_tell": 3}, "mean_difference": 129.0, "mean_absolute_difference_as_percent_of_the_mean_size": 52.3, "mean_absolute_difference_in_changes_between_members_as_percent_of_their_mean_size": null}, "HSE06 against r²SCAN+rVV10": {"on_each_member's_sign": {"agree": 3, "disagree": 0}, "on_each_pair's_order": {"agree": 0, "disagree": 0, "too_close_to_tell": 3}, "mean_difference": 126.0, "mean_absolute_difference_as_percent_of_the_mean_size": 51.0, "mean_absolute_difference_in_changes_between_members_as_percent_of_their_mean_size": null}}}, {"quantity": "the energy of the change from the bare film, against free H2O at 0 K, in eV for each (H2O taken up)", "methods_and_checks": ["Single points, in VASP unless another code is named, on r²SCAN+rVV10 structures that the learned potential PET-MAD searched, at 0 K with static nuclei. One-shot HSE06 is HSE06's energy and levels on r²SCAN+rVV10's orbitals, without self-consistency. r²SCAN+rVV10's adsorption energies of water, with no vibrations, against 10 heats measured on oxides' powders: 39% off on average (our mark is 25%), and 10 are too large in size; the changes between them are 59% off (mark 50%), and 26 of 33 go the right way. This missed our marks. r²SCAN+rVV10's adsorption energies of water and ammonia, with no vibrations, against 6 from thermal desorption off single faces of TiO2 and MgO: 24% off on average (our mark is 25%), and 5 are too large in size; the changes between them are 40% off (mark 50%), and 6 of 6 go the right way. This met our marks. r²SCAN+rVV10's surface energies with water, against 7 measured on powders: 62% off on average (our mark is 25%), and 0 are too large in size; the changes between them are 92% off (mark 50%), and 13 of 17 go the right way. This missed our marks. A search with twice the effort, from another seed, found a lower form, by over 0.02 J/m², in 3 of 34 films with an ending or moved ions that keep their phase. The largest gain was 0.09 J/m², or 8% of their mean surface energy. The records give the forms so found, but a film with no such start may have missed as much."], "members": [{"member": "HfO2", "note": "The bare film that its change counts from is only metastable, 0.06 J/m² over one that has left the phase, in r²SCAN+rVV10. Some of its molecules are on no cation, and its levels depend on how those are turned, so they aren't compared.", "r²SCAN+rVV10": -1.219, "r²SCAN": -1.066, "PBEsol": -1.074, "LDA": -1.465, "one-shot HSE06": -0.887, "HSE06": -0.89}, {"member": "ZrO2", "note": "The bare film that its change counts from is only metastable, 0.03 J/m² over one that has left the phase, in r²SCAN+rVV10. Some of its molecules are on no cation, and its levels depend on how those are turned, so they aren't compared.", "r²SCAN+rVV10": -1.134, "r²SCAN": -0.986, "PBEsol": -1.014, "LDA": -1.411, "one-shot HSE06": -0.82, "HSE06": -0.826}, {"member": "Hf0.5Zr0.5O2", "note": "The bare film that its change counts from is only metastable, 0.04 J/m² over one that has left the phase, in r²SCAN+rVV10. Some of its molecules are on no cation, and its levels depend on how those are turned, so they aren't compared.", "r²SCAN+rVV10": -1.176, "r²SCAN": -1.026, "PBEsol": -1.037, "LDA": -1.427, "one-shot HSE06": -0.857, "HSE06": -0.861}], "agreement": {"margin": 0.03, "all methods": {"on_each_member's_sign": {"agree": 3, "disagree": 0}, "on_each_pair's_order": {"agree": 1, "disagree": 0, "too_close_to_tell": 2}}, "r²SCAN against r²SCAN+rVV10": {"on_each_member's_sign": {"agree": 3, "disagree": 0}, "on_each_pair's_order": {"agree": 3, "disagree": 0}, "mean_difference": 0.15, "mean_absolute_difference_as_percent_of_the_mean_size": 12.8, "mean_absolute_difference_in_changes_between_members_as_percent_of_their_mean_size": 5.9}, "PBEsol against r²SCAN+rVV10": {"on_each_member's_sign": {"agree": 3, "disagree": 0}, "on_each_pair's_order": {"agree": 2, "disagree": 0, "too_close_to_tell": 1}, "mean_difference": 0.135, "mean_absolute_difference_as_percent_of_the_mean_size": 11.4, "mean_absolute_difference_in_changes_between_members_as_percent_of_their_mean_size": 29.4}, "LDA against r²SCAN+rVV10": {"on_each_member's_sign": {"agree": 3, "disagree": 0}, "on_each_pair's_order": {"agree": 2, "disagree": 0, "too_close_to_tell": 1}, "mean_difference": -0.258, "mean_absolute_difference_as_percent_of_the_mean_size": 21.9, "mean_absolute_difference_in_changes_between_members_as_percent_of_their_mean_size": 36.5}, "one-shot HSE06 against r²SCAN+rVV10": {"on_each_member's_sign": {"agree": 3, "disagree": 0}, "on_each_pair's_order": {"agree": 2, "disagree": 0, "too_close_to_tell": 1}, "mean_difference": 0.322, "mean_absolute_difference_as_percent_of_the_mean_size": 27.3, "mean_absolute_difference_in_changes_between_members_as_percent_of_their_mean_size": 21.2}, "HSE06 against r²SCAN+rVV10": {"on_each_member's_sign": {"agree": 3, "disagree": 0}, "on_each_pair's_order": {"agree": 2, "disagree": 0, "too_close_to_tell": 1}, "mean_difference": 0.317, "mean_absolute_difference_as_percent_of_the_mean_size": 27.0, "mean_absolute_difference_in_changes_between_members_as_percent_of_their_mean_size": 24.7}}}, {"quantity": "the mean surface stress, in N/m", "methods_and_checks": ["Single points, in VASP unless another code is named, on r²SCAN+rVV10 structures that the learned potential PET-MAD searched, at 0 K with static nuclei. One-shot HSE06 is HSE06's energy and levels on r²SCAN+rVV10's orbitals, without self-consistency. It hasn't been checked against measurements. A search with twice the effort, from another seed, found a lower form, by over 0.02 J/m², in 3 of 34 films with an ending or moved ions that keep their phase. The largest gain was 0.09 J/m², or 8% of their mean surface energy. The records give the forms so found, but a film with no such start may have missed as much."], "members": [{"member": "HfO2", "note": "The bare film that its change counts from is only metastable, 0.06 J/m² over one that has left the phase, in r²SCAN+rVV10. Some of its molecules are on no cation, and its levels depend on how those are turned, so they aren't compared.", "r²SCAN+rVV10": -1.11}, {"member": "ZrO2", "note": "The bare film that its change counts from is only metastable, 0.03 J/m² over one that has left the phase, in r²SCAN+rVV10. Some of its molecules are on no cation, and its levels depend on how those are turned, so they aren't compared.", "r²SCAN+rVV10": -0.93}, {"member": "Hf0.5Zr0.5O2", "note": "The bare film that its change counts from is only metastable, 0.04 J/m² over one that has left the phase, in r²SCAN+rVV10. Some of its molecules are on no cation, and its levels depend on how those are turned, so they aren't compared.", "r²SCAN+rVV10": -0.96}]}, {"quantity": "the polar shift in the film's middle, as a percentage of the crystal's", "methods_and_checks": ["Single points, in VASP unless another code is named, on r²SCAN+rVV10 structures that the learned potential PET-MAD searched, at 0 K with static nuclei. One-shot HSE06 is HSE06's energy and levels on r²SCAN+rVV10's orbitals, without self-consistency. It hasn't been checked against measurements. A search with twice the effort, from another seed, found a lower form, by over 0.02 J/m², in 3 of 34 films with an ending or moved ions that keep their phase. The largest gain was 0.09 J/m², or 8% of their mean surface energy. The records give the forms so found, but a film with no such start may have missed as much. With hydrogen on the faces, the levels depend on which of several nearly tied arrangements is lowest. In 33 of our first 94 watered films with several forms, those within 0.1 eV of each other differed by over 0.5 eV in the vacuum's step, and by up to 1.9 eV, or 30% of an ionisation energy."], "members": [{"member": "HfO2", "note": "The bare film that its change counts from is only metastable, 0.06 J/m² over one that has left the phase, in r²SCAN+rVV10. Some of its molecules are on no cation, and its levels depend on how those are turned, so they aren't compared.", "r²SCAN+rVV10": 101.0}, {"member": "ZrO2", "note": "The bare film that its change counts from is only metastable, 0.03 J/m² over one that has left the phase, in r²SCAN+rVV10. Some of its molecules are on no cation, and its levels depend on how those are turned, so they aren't compared.", "r²SCAN+rVV10": 99.0}, {"member": "Hf0.5Zr0.5O2", "note": "The bare film that its change counts from is only metastable, 0.04 J/m² over one that has left the phase, in r²SCAN+rVV10. Some of its molecules are on no cation, and its levels depend on how those are turned, so they aren't compared.", "r²SCAN+rVV10": 101.0}]}]}